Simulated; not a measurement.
{"formula": "C10H14Cl6S2Sb2", "space_group": "P2_1/c", "property": "relaxed structure and formation energy", "method": {"name": "r²SCAN+rVV10", "program": "dft", "known_error": "On molecular and organic crystals with hydrogen in our tests, none with a Hubbard U, it put 14 formation energies 0.1 eV per atom below their measured enthalpies, and made volumes 5% too small, on average. Its competing phases and elements may have used any of our builds. Put on one zero, their energies agreed within 0.13 meV per atom in nine of ten, but about one magnetic run in fifty ended in another state."}, "notes": ["The values with spin–orbit coupling rest on a further run, with no atom moved. All the others leave it out.", "The hull is built from a list of measured and predicted phases of these elements, in the same method. Most of those were relaxed by a learned potential and then loosely by DFT, which in a few left the potential's cell as it was.", "The formation energy leaves out zero-point energy, which matters with so much hydrogen.", "The cohesive energy is relative to free atoms, and not to free molecules.", "An organic compound can lie far above the hull and still keep, since its bonds change only over high barriers.", "The groups are judged by their atoms' distances, and leave out bonds to metals.", "A label such as C1 counts that element's sites, in the structure's order.", "Our list of phases has no other structure of this formula, so none was compared.", "In a crystal of molecules, the gap in r²SCAN+rVV10 was typically 35 to 45% narrower than by G₀W₀ in our tests."], "structure": {"cell": {"a": 7.316, "b": 9.152, "c": 14.503, "beta": 100.71}, "sites": [["Sb", "4e", 0.1058, 0.1951, 0.4392], ["C", "4e", 0.0145, 0.0336, 0.0943], ["C", "4e", 0.1548, 0.5503, 0.4672], ["C", "4e", 0.1724, 0.5173, 0.5626], ["C", "4e", 0.3445, 0.6305, 0.7143], ["C", "4e", 0.3547, 0.537, 0.6287], ["H", "4e", 0.0231, 0.0607, 0.1678], ["H", "4e", 0.2745, 0.5915, 0.4408], ["H", "4e", 0.2436, 0.5879, 0.7541], ["H", "4e", 0.3785, 0.6511, 0.1249], ["H", "4e", 0.4078, 0.0701, 0.1551], ["H", "4e", 0.4572, 0.583, 0.5908], ["H", "4e", 0.4792, 0.6333, 0.7614], ["S", "4e", 0.2717, 0.6803, 0.1893], ["Cl", "4e", 0.0905, 0.5639, 0.9033], ["Cl", "4e", 0.21, 0.2472, 0.7958], ["Cl", "4e", 0.4243, 0.1764, 0.5291]], "relaxed_in": "r²SCAN+rVV10", "before_relaxation": {"source": "a measured one from the Crystallography Open Database", "space_group": "P2_1/c", "cell": {"a": 7.503, "b": 9.215, "c": 14.633, "beta": 101.96}, "sites": [["Sb", "4e", 0.1124, 0.1951, 0.4408], ["C", "4e", 0.0188, 0.0363, 0.0933], ["C", "4e", 0.1483, 0.5531, 0.4681], ["C", "4e", 0.1704, 0.5172, 0.5624], ["C", "4e", 0.3469, 0.6256, 0.7149], ["C", "4e", 0.3522, 0.5357, 0.6286], ["H", "4e", 0.03, 0.0615, 0.1572], ["H", "4e", 0.2493, 0.5898, 0.4454], ["H", "4e", 0.2654, 0.5769, 0.7506], ["H", "4e", 0.369, 0.66, 0.135], ["H", "4e", 0.4011, 0.0616, 0.1488], ["H", "4e", 0.438, 0.5819, 0.5944], ["H", "4e", 0.4707, 0.6271, 0.7549], ["S", "4e", 0.2701, 0.6876, 0.1925], ["Cl", "4e", 0.0908, 0.5575, 0.9026], ["Cl", "4e", 0.2106, 0.2439, 0.8019], ["Cl", "4e", 0.4179, 0.1738, 0.5304]]}}, "values": {"formation_energy_eV_per_atom": -0.332, "energy_above_hull_meV_per_atom": 60, "cohesive_energy_eV_per_atom": 4.14, "band_gap_eV": 3.49, "gap_is_direct": false, "least_direct_gap_eV": 3.6, "density_g_per_cm3": 2.28, "volume_Å3_per_atom": 14.03, "magnetic_order": "none", "formation_energy_with_spin_orbit_eV_per_atom": -0.33, "band_gap_with_spin_orbit_eV": 3.41, "least_direct_gap_with_spin_orbit_eV": 3.5, "covalent_groups_of_non_metals_per_formula_unit": {"C10H14S2": 1}, "dimensions_of_bonding": 0, "is_polar": false, "nearest_neighbours_Å": {"C–H": 1.08, "H–S": 1.35, "C–C": 1.39, "Sb–Cl": 2.4}, "neighbours": {"Sb": "4 Cl (3 at 2.40 to 2.46 and 1 at 3.15 Å) and 1 S at 3.03 Å [SbCl₃ trigonal pyramid]", "C1 and C2": "1 H at 1.08 to 1.09 Å and 2 C at 1.39 to 1.40 Å (C–C–C 121°)", "C3": "3 C (2 at 1.40 and 1 at 1.50 Å)", "C4": "2 H at 1.09 Å (107° apart), 1 C at 1.52 Å and 1 S at 1.83 Å (C–C–S 115°)", "C5": "2 H at 1.09 and 1.10 Å (107° apart) and 2 C at 1.50 and 1.52 Å (C–C–C 115°)", "H1, H2, H3, H5, H6 and H7": "1 C at 1.08 to 1.10 Å", "H4": "1 S at 1.35 Å, facing 1 Cl at 2.88 Å (S–H···Cl 163°)", "S": "1 H at 1.35 Å, 1 C at 1.83 Å and 1 Sb at 3.03 Å (C–S–Sb 106°)", "Cl1": "2 Sb at 2.42 and 3.15 Å (103° apart)", "Cl2 and Cl3": "1 Sb at 2.40 to 2.46 Å"}, "shortest_distances_of_other_pairs_Å": {"Sb–C": 3.23}, "lowest_mixture_of_other_formulas": [{"formula": "SbC3H9SCl4", "space_group": "C2/c", "share_of_atoms": 0.706, "formation_energy_eV_per_atom": -0.471}, {"formula": "C", "share_of_atoms": 0.162}, {"formula": "CH4", "space_group": "I-43m", "share_of_atoms": 0.073, "formation_energy_eV_per_atom": -0.258, "structure_is_from": "the Materials Project"}, {"formula": "SbSCl", "space_group": "Pnma", "share_of_atoms": 0.059, "formation_energy_eV_per_atom": -0.685, "structure_is_by_analogy": true}], "energy_above_that_mixture_meV_per_atom": 60}, "measured": ["Measured at 173 K: a = 7.503 Å, b = 9.215 Å, c = 14.633 Å and β = 101.96° (Allen et al., Crystal Growth & Design, 2009; COD 4509589). The relaxed volume is 3.6% smaller. In the measured cell, the relaxed fractional coordinates put every atom but H within 0.10 Å of its measured place, and every H within 0.22 Å. A measured place of H is often rough, above all where it was found with X-rays, which hardly see H and put it too near the atom that it is bonded to."], "notes_on_the_results": {"notes": ["DFT reaches this structure both by itself and after a learned potential has taken the relaxation's first steps. No distortion of lower symmetry was looked for, except any that an order of spins or orbitals brings, so the crystal may be unstable against one.", "Through its 1 S and 4 Cl, Sb shares an edge with 1 Sb. That count leaves out C.", "The strongest bonds, judged by their lengths, form separate C₁₀H₁₄S₂ and SbCl₃ groups, and the shortest contact between those is H–Cl at 2.62 Å. Between atoms other than H it is Sb–S at 3.03 Å.", "The formation energy is relative to rhombohedral Sb, graphite, H₂ molecules, orthorhombic S₈ and Cl₂ molecules.", "No moments survive from a start with parallel spins.", "The band gap is indirect, from Γ to the zone-boundary point k = (0.5, 0.5, −0.5). The least direct gap lies at a point near k = (0.47, 0.4, 0). Here k is in the reciprocal axes of the conventional cell."]}, "run_times": {"relaxation_and_ground_state": ["The learned potential PET-MAD, first guess at the structure, which DFT may not use (68 atoms): 49 s on 4 vCPUs (AMD EPYC).", "r²SCAN+rVV10 single point, 3 runs (68 atoms, 12 k-points): from 9 s to 21 s (spin-polarised) on 16 vCPUs (Intel Xeon), summing to 43 s.", "r²SCAN+rVV10 relaxation, 3 runs (68 atoms): from 30 s (40 k-points, 2 steps) to 39 s (12 k-points, 10 steps) on 16 vCPUs, summing to 1.8 min.", "r²SCAN+rVV10 single point with band energies, 3 runs (68 atoms, 12 k-points): from 12 s (bands at 12 k-points) to 35 s (bands at 81 k-points) on 16 vCPUs (Intel Xeon), summing to 69 s.", "r²SCAN+rVV10+SOC single point with band energies (68 atoms, 12 k-points, bands at 15 k-points): 43 s on 16 vCPUs (Intel Xeon).", "Together these used 73 vCPU-minutes."]}}